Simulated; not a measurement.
{"property": "XPS core-level shifts at a defect", "host": "wurtzite AlN", "formula": "AlN", "space_group": "P6_3mc", "defect": "As on a site of Al", "symbol": "As_Al(+2)", "charge": 2, "series": ["Core-level shifts of the host's atoms around a guest on a site of Al in wurtzite AlN"], "method": "Every value is calculated by DFT, and not measured, in the plane-wave PAW program VASP 6.6.1. The cell has 160 sites, on a lattice from r²SCAN in our DFT code, with one mean-value k-point, a cutoff of 410 eV and the PAW files Al_GW, As_GW and N. The start is the lowest state of this charge in an earlier search of many sites, shapes and spins, in r²SCAN and HSE06. Its relaxation is in the meta-GGA r²SCAN, as a closed shell. That state's bonds, charges and core levels are used to choose at most three atoms, within 5.5 Å of the defect. On that structure, r²SCAN, the screened hybrid HSE06 and the GGA PBEsol give each one's binding energy as the difference of two total energies (ΔSCF), without and with a whole core hole. Its electron leaves the cell, the valence electrons relax, and the atoms and the other core electrons are held. The hole has no spin, and there is no spin–orbit coupling. Such an energy holds a constant of the PAW file, so only its shift is given, from a reference in the same supercell. Our own code aligns each cell with the perfect one by its far atoms' core levels, and takes out the potential of a charged defect's images, as Kumagai and Oba's point charges (Phys. Rev. B 89, 195205) in the crystal's calculated static permittivity. Bader charges are from critic2, with the smooth valence density summed in the whole density's basins, so they can differ from all-electron ones. The warm-ups start from neutral atoms' density, which in a charged cell draws a harmless warning from VASP's mixer (BRMIX).", "definitions": "A positive shift is to a higher binding energy. It's that between two peaks of one sample, with one Fermi level, in the limit of few defects. A defect that moves the Fermi level also moves all the peaks together, which isn't counted. A charged defect's own potential is counted, with no screening by free carriers or by a nearby defect of the other sign. The initial-state part is from the Kohn–Sham core level in the ground state, and the screening part is the rest, which is negative where the electrons screen the hole better than at the reference. The final state is the one that an SCF with a closed shell reached, and there are no satellites, widths or intensities. Few atoms lie beside a dilute defect, so a shift doesn't show that its peak could be seen. A small v is a vacancy.", "lab_check": "This method missed its lab check, whose mark was a mean miss of 25%. On 36 shifts of a host's atom with one or two known bonds changed, r²SCAN's mean miss was 0.63 eV, or 56% of the measured shifts' mean size (59% in HSE06 and 52% in PBEsol). Of the 34 that were measured at 0.3 eV or more, it gave 33 the right sign and 1 almost no shift, but it gave the smaller shift of Si–H in silicon the wrong sign. All are lines of O, C, Si, Ge or As, so no metal's line was checked, and none was measured at a lone defect in a bulk crystal. They are of the same bond at a surface, at an interface or in a film, where its strain, screening and charge differ. Our shift was too large in 13 of the 14 where our defect was charged (mostly O–H), and too small in 15 of the 22 where it was neutral. On 6 shifts between two forms of a guest, mostly in heavily doped or implanted samples, r²SCAN's mean miss was 2.55 eV (89%), with every sign right. Most of that miss is from two shifts in SiO₂ between forms of opposite charge, which it made about 2.5 times too large.", "known_error": "In our tests in r²SCAN, a cell about twice as large moved 35 shifts at 16 charged defects by a mean 0.02 eV (1.5% of their mean size) and at most 0.08, and 12 shifts at 6 neutral ones by a mean 0.04 eV (6%) and at most 0.15, at a deep defect in silicon. A cutoff of 600 eV with harder PAW files for the light elements moved 20 shifts by a mean 0.01 eV (0.7%). Like atoms' core levels in the perfect cells differ by up to 0.04 eV, and mostly by under 0.01, so a shift of under 0.1 eV means little. Searching 47 defects again, with three times the random moves, found a state that was over 0.1 eV lower at 5 of their 154 stable charges (3%), all in oxides.", "notes": ["As's own line isn't given, as this defect is the reference for As's other forms in this crystal.", "In our tests on a few gas molecules, the frozen core of this PAW file for Al put two Al 2p shifts a mean 0.15 eV (12%) off all-electron ΔSCF's in PySCF."], "lines": [{"line": "N 1s", "atom": "N3", "which": "the N whose bonds the defect changes most, or one of several such, which is on or near a site of its own, 1.8 Å from the nearest part of the defect", "neighbours_in_r²SCAN": "1 As at 1.82 Å and 3 Al at 1.97 to 1.99 Å", "Bader_charge_in_r²SCAN_e": -1.97, "against": "the line of N in the perfect crystal", "shift_eV": {"r²SCAN": 2.45, "HSE06": 2.48, "PBEsol": 2.34}, "agreement_between_methods": "The three methods agree on the sign. They span 0.14 eV, or 6% of their mean size.", "parts_in_r²SCAN_eV": {"initial_state": 2.69, "screening": -0.24}, "alignment_and_images_included_in_r²SCAN_eV": 0.83, "reference_sites_in_r²SCAN": [{"neighbours": "4 Al at 1.89 to 1.90 Å", "Bader_charge_e": -2.4}]}, {"line": "Al 2p", "atom": "Al18", "which": "of the Al at and around the defect, the one with the largest initial-state shift, which is on or near a site of its own, 3.2 Å from the nearest part of the defect", "neighbours_in_r²SCAN": "4 N at 1.86 to 1.97 Å", "Bader_charge_in_r²SCAN_e": 2.4, "against": "the line of Al in the perfect crystal", "shift_eV": {"r²SCAN": 1.16, "HSE06": 1.17, "PBEsol": 1.12}, "agreement_between_methods": "The three methods agree on the sign. They span 0.05 eV, or 4% of their mean size.", "parts_in_r²SCAN_eV": {"initial_state": 1.15, "screening": 0.01}, "alignment_and_images_included_in_r²SCAN_eV": 0.79, "reference_sites_in_r²SCAN": [{"neighbours": "4 N at 1.89 to 1.90 Å", "Bader_charge_e": 2.4}]}], "structure_in_r²SCAN": {"shape": "One As lies on a 4-fold site of Al, with 4 N at 1.82 to 1.83 Å.", "largest_force_eV_per_Å": 0.03, "triplet_above_the_closed_shell_at_this_structure_and_k_point_eV": 4.65, "nearest_and_most_shifted_atoms": {"columns": "atom, x, y and z (Å from the defect's middle), Bader charge (e), and initial-state shift (eV; Al 2p and N 1s) from its own site in the perfect crystal, or for one of the defect's own atoms from its reference", "rows": ["As1 0.000 0.000 0.000 +2.11 –", "N2 -1.494 0.863 -0.583 -1.98 +2.70", "N3 0.000 -1.725 -0.582 -1.97 +2.69", "N4 1.494 0.863 -0.583 -1.98 +2.70", "N5 0.000 0.001 1.829 -1.98 +2.65", "N6 0.000 0.001 -3.090 -2.39 +0.98", "Al7 0.000 -1.846 2.509 +2.40 +1.12", "Al8 1.600 0.924 2.510 +2.40 +1.13", "Al9 -1.600 0.925 2.511 +2.40 +1.13", "Al10 -1.553 0.897 -2.566 +2.40 +1.10", "Al11 1.553 0.897 -2.566 +2.40 +1.10", "Al12 0.000 -1.794 -2.567 +2.40 +1.10", "Al13 -1.547 2.743 0.017 +2.40 +1.14", "Al14 -3.150 -0.030 0.016 +2.40 +1.15", "Al15 1.548 2.743 0.017 +2.40 +1.14", "Al16 -1.601 -2.712 0.016 +2.40 +1.14", "Al17 1.602 -2.712 0.015 +2.40 +1.14", "Al18 3.150 -0.030 0.015 +2.40 +1.15"]}, "primitive_cell_Å": ["3.1071 0.0000 0.0000", "-1.5536 2.6908 0.0000", "0.0000 0.0000 4.9789"], "supercell_matrix": [[-4, 0, 0], [1, -2, 2], [2, 5, 0]], "nearest_image_Å": 12.4}, "run_times": ["r²SCAN relaxation in VASP, with core levels and a triplet's single point (160 atoms): 351 s on 16 vCPUs (Intel Xeon).", "r²SCAN relaxation of the perfect cell in VASP, with core levels (160 atoms): 205 s on 16 vCPUs (AMD EPYC).", "r²SCAN single point in VASP, and its Bader charges in critic2, 2 runs (160 atoms): 245 s each on 16 vCPUs (AMD EPYC).", "r²SCAN single points without a core hole and with each, in VASP, from a semilocal warm-up, 3 runs (160 atoms): 252 to 414 s each on 16 vCPUs (AMD EPYC).", "HSE06 single point without a core hole, in VASP, from a semilocal warm-up, 2 runs (160 atoms): 566 to 627 s each on 16 vCPUs (Intel Xeon).", "HSE06 single point with a core hole, in VASP, from a semilocal warm-up, 4 runs (160 atoms): 383 to 474 s each on 16 vCPUs (AMD EPYC, Intel Xeon).", "PBEsol single points without a core hole and with each, in VASP, from a semilocal warm-up, 3 runs (160 atoms): 89 to 209 s each on 16 vCPUs (AMD EPYC, Intel Xeon).", "PBEsol single point without a core hole, in VASP, from a semilocal warm-up (160 atoms): 59 s on 16 vCPUs (Intel Xeon)."]}